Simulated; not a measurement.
{"formula": "TlAc2AgS4", "space_group": "Cmcm", "property": "electric field gradients and quadrupole couplings", "method": {"name": "r²SCAN+rVV10", "program": "dft", "known_error": "In our tests on 74 crystals, 83 quadrupole couplings of various elements lay typically 10% from the measured ones, and within 25% four times in five, though small ones can be far off."}, "notes": ["The gradients are for atoms at rest. Vzz is the tensor's principal value of largest size. A coupling is the size of eQVzz/h, for the isotope's tabulated quadrupole moment Q (Stone, IAEA, INDC(NDS)-0833, 2021). A site's number counts its element's sites in the structure's order.", "Spin–orbit coupling is left out, which can move the gradients at and beside Tl. In our tests it moved some heavy elements' by next to nothing, and Bi's in Bi₂Se₃ by over half.", "We haven't compared a gradient at Tl and Ac with measurement, so the known error doesn't cover it.", "The remaining notes are on the crystal's structure and ground state.", "r²SCAN+rVV10 puts Cu's and Ag's filled d levels too high, so such a compound's gap is typically 0.6 to 1.1 eV too narrow, and can close."], "caution": "Some of these results are doubtful; see the notes after them.", "structure": {"cell": {"a": 4.339, "b": 14.218, "c": 14.879}, "sites": [["Tl", "4c", 0, 0.1101, 0.25], ["Ag", "4c", 0, 0.8391, 0.25], ["Ac", "8f", 0, 0.3673, 0.0646], ["S", "4a", 0, 0, 0], ["S", "4c", 0, 0.4414, 0.25], ["S", "8f", 0, 0.2663, 0.6108]], "relaxed_in": "r²SCAN+rVV10", "starting_structure": "a calculated one from the Alexandria database"}, "values": {"sites": {"Tl": {"Vzz_1e21_V_per_m2": 7.0, "asymmetry": 0.11}, "Ag": {"Vzz_1e21_V_per_m2": -1.03, "asymmetry": 0.89}, "Ac": {"Vzz_1e21_V_per_m2": 6.18, "asymmetry": 0.63}, "S1": {"Vzz_1e21_V_per_m2": -0.97, "asymmetry": 0.32, "Vzz_axis": "at 46° to its shortest bond (to Ac)", "isotope": "33S", "quadrupole_coupling_size_MHz": 1.63, "highest_NQR_line_MHz": 0.831}, "S2": {"Vzz_1e21_V_per_m2": -6.78, "asymmetry": 0.84, "Vzz_axis": "along c", "isotope": "33S", "quadrupole_coupling_size_MHz": 11.4, "highest_NQR_line_MHz": 6.33}, "S3": {"Vzz_1e21_V_per_m2": 3.96, "asymmetry": 0.36, "Vzz_axis": "towards a neighbouring Ag", "isotope": "33S", "quadrupole_coupling_size_MHz": 6.64, "highest_NQR_line_MHz": 3.39}}}, "ground_state": {"method": "r²SCAN+rVV10", "program": "dft", "energy_above_hull_meV_per_atom": 66, "magnetic_order": "none"}, "notes_on_the_results": {"notes": ["By Löwdin's projections, S1's p orbital along the axis of Vzz holds 1.56 electrons, and the two across it 1.57 each on average; S2's p orbital along the axis of Vzz holds 1.63 electrons, and the two across it 1.55 each on average; S3's p orbital along the axis of Vzz holds 1.53 electrons, and the two across it 1.58 each on average. These counts move charge from anions to cations, so they compare only between sites with like neighbours, and to about 0.03 electron. In our tests an imbalance of under 0.2 electron followed the gradient poorly.", "Where the asymmetry is near 1, Vzz's sign and axis say little."]}, "run_times": {"this_property": ["r²SCAN+rVV10 single point with electric field gradients (16 atoms, 96 k-points): 30 s on 16 vCPUs (Intel Xeon).", "r²SCAN+rVV10 single point (16 atoms, 96 k-points): 39 s on 16 vCPUs (Intel Xeon).", "Together these used 18 vCPU-minutes."]}}